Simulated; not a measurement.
{"formula": "Pd3Au7", "space_group": "C2/m", "property": "Bader charges", "method": {"name": "r²SCAN, with Bader's analysis of the density", "program": "our DFT code", "known_error": "In our tests on over 100 crystals, our DFT code's and VASP's mean charges of an element differed by 0.01 e in the median, and by about 0.3 e at most, in perchlorates, where our DFT code's match a calculation with all the electrons."}, "notes": ["A Bader charge is not an oxidation state: in a salt it's usually smaller, and in an alloy it also counts how the atoms share the space.", "Our own script averages the atoms' charges, and gives any maximum of the density on a bond between two like atoms of a non-metal or metalloid to those atoms.", "Electrons between the atoms, as in an electride, count as an atom's unless the density has a maximum there.", "The values leave out spin–orbit coupling."], "structure": {"cell": {"a": 14.585, "b": 4.098, "c": 5.718, "beta": 102.4}, "sites": [["Pd", "2a", 0, 0, 0], ["Pd", "4i", 0.2001, 0, 0.6028], ["Au", "2c", 0, 0, 0.5], ["Au", "4i", 0.2002, 0, 0.1056], ["Au", "4i", 0.398, 0, 0.6958], ["Au", "4i", 0.4002, 0, 0.1972]], "relaxed_in": "r²SCAN", "starting_structure": "a calculated one from the Alexandria database"}, "values": {"mean_charges_e": {"Pd": 0.08, "Au": -0.03}, "mean_basin_volumes_Å3": {"Pd": 15.3, "Au": 17.3}}, "ground_state": {"method": "r²SCAN", "program": "our DFT code", "energy_above_hull_meV_per_atom": 5, "magnetic_order": "none"}, "run_times": {"this_property": ["Our DFT code, r²SCAN single point with Bader charges (10 atoms, 576 k-points): 21 s on 16 vCPUs (AMD EPYC)."]}}